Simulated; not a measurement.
{"formula": "Y2ZnGa3", "space_group": "Imm2", "property": "relaxed structure and formation energy", "method": {"name": "r²SCAN", "program": "dft", "known_error": "On alloys and other crystals with few anions or none in our tests, it missed measured formation enthalpies by 0.05 eV per atom and volumes by 1.5% on average. Its competing phases and elements may have used any of our builds. Put on one zero, their energies agreed within 0.13 meV per atom in nine of ten, but about one magnetic run in fifty ended in another state."}, "notes": ["A learned potential took the relaxation's first steps, and DFT finished it. No distortion of lower symmetry was looked for, except any that an order of spins or orbitals brings, so the crystal may be unstable against one.", "The hull is built from a list of measured and predicted phases of these elements, in the same method. Most of those were relaxed by a learned potential and then loosely by DFT, which in a few left the potential's cell as it was.", "In our tests the cohesive energies of 22 transition metals missed by 0.4 eV per atom on average, and a compound carries its elements' errors in proportion.", "The states at the Fermi level are averaged over about 0.1 eV.", "A label such as Ga1 counts that element's sites, in the structure's order.", "The formation energy is relative to hcp Y (ferromagnetic in r²SCAN, unlike the real metal; the moments lower that metal by about 40 meV per Y atom), hcp Zn and α-Ga.", "Our list of phases has no other structure of this formula, so none was compared."], "values": {"formation_energy_eV_per_atom": -0.697, "energy_above_hull_meV_per_atom": 28, "cohesive_energy_eV_per_atom": 3.74, "band_gap_eV": 0.0, "states_at_fermi_level_per_eV_per_atom": 0.49, "unenhanced_sommerfeld_coefficient_mJ_per_K2_per_mol_of_atoms": 1.14, "density_g_per_cm3": 6.2, "volume_Å3_per_atom": 20.18, "magnetic_order": "none", "dimensions_of_bonding": 3, "is_polar": true, "nearest_neighbours_Å": {"Zn–Ga": 2.47, "Ga–Ga": 2.5, "Y–Ga": 3.1}, "neighbours": {"Y": "9 Ga at 3.10 to 3.14 Å and 3 Zn (1 at 3.11 and 2 at 3.13 Å)", "Zn": "3 Ga (2 at 2.47 and 1 at 2.48 Å) and 6 Y (2 at 3.11 and 4 at 3.13 Å)", "Ga1": "1 Zn at 2.48 Å, 2 Ga at 2.51 Å and 6 Y (4 at 3.11 and 2 at 3.14 Å)", "Ga2": "3 Ga (1 at 2.50 and 2 at 2.51 Å) and 6 Y (4 at 3.11 and 2 at 3.13 Å)", "Ga3": "2 Zn at 2.47 Å, 1 Ga at 2.50 Å and 6 Y (2 at 3.10 and 4 at 3.13 Å)"}, "shortest_distances_of_other_pairs_Å": {"Y–Y": 3.75}, "lowest_mixture_of_other_formulas": [{"formula": "YGa2", "space_group": "P6/mmm", "share_of_atoms": 0.5, "formation_energy_eV_per_atom": -0.773, "structure_is_from": "the Materials Project"}, {"formula": "YZnGa", "space_group": "P6_3mc", "share_of_atoms": 0.5, "formation_energy_eV_per_atom": -0.677, "structure_is_by_analogy": true}], "energy_above_that_mixture_meV_per_atom": 28}, "structure": {"cell": {"a": 4.315, "b": 7.521, "c": 7.463}, "sites": [["Y", "4d", 0, 0.2495, 0], ["Zn", "2a", 0, 0, 0.3315], ["Ga", "2a", 0, 0, 0.6635], ["Ga", "2b", 0, 0.5, 0.3348], ["Ga", "2b", 0, 0.5, 0.6699]], "relaxed_in": "r²SCAN", "before_relaxation": {"source": "a calculated one from the Alexandria database", "space_group": "Imm2", "cell": {"a": 4.366, "b": 7.425, "c": 7.577}, "sites": [["Y", "4d", 0, 0.2495, 0], ["Zn", "2a", 0, 0, 0.3318], ["Ga", "2a", 0, 0, 0.6629], ["Ga", "2b", 0, 0.5, 0.3351], ["Ga", "2b", 0, 0.5, 0.6698]]}}, "notes_on_the_results": {"notes": ["The relaxed crystal is itself among the listed phases, one from Alexandria.", "No lower state came from starting with parallel or opposed spins."]}, "run_times": {"relaxation_and_ground_state": ["The learned potential PET-MAD, first guess at the structure, which DFT may not use (6 atoms): 9 s on 4 vCPUs (Intel Xeon).", "r²SCAN single point, 9 runs: from 9 s (6 atoms, 256 k-points, light settings) to 27 s (12 atoms, 128 k-points, spin-polarised, light settings) on 4 vCPUs (AMD EPYC), summing to 2.6 min.", "r²SCAN single point, 2 runs (12 atoms, 128 k-points, spin-polarised, light settings): 10 to 11 s each on 16 vCPUs (AMD EPYC).", "r²SCAN relaxation (6 atoms, 320 k-points, 5 steps): 22 s on 4 vCPUs (AMD EPYC).", "r²SCAN relaxation (6 atoms, 768 k-points, 4 steps): 12 s on 16 vCPUs (AMD EPYC).", "r²SCAN single point with band energies (6 atoms, 360 k-points, bands at 317 k-points): 9 s on 16 vCPUs (AMD EPYC).", "Together these used 24 vCPU-minutes."]}}